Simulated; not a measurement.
{"formula": "SrMg2N2", "space_group": "P-3m1", "property": "pair of antisites", "of": {"defect": "Mg and Sr on each other's sites", "charge": 0}, "method": {"name": "r²SCAN supercell, relaxed in a fixed cell", "program": "dft", "known_error": "It wasn't checked against measurement; in our tests larger cells changed it by up to 0.52 eV, and may change it by more where the two atoms aren't neighbours or leave their sites."}, "notes": ["Two nearby atoms of unlike elements, from among Mg and Sr, were exchanged in a supercell of 90 atoms that repeats every 10.8 Å, and all atoms were relaxed in the fixed cell.", "Only the neutral defect was calculated, though in a crystal with a gap a charged one may cost less.", "The remaining notes are on the crystal's structure and ground state.", "The gap in r²SCAN is typically 20 to 30% too narrow, by our tests."], "structure": {"cell": {"a": 3.612, "c": 6.346}, "sites": [["Sr", "1a", 0, 0, 0], ["Mg", "2d", "1/3", "2/3", 0.3694], ["N", "2d", "1/3", "2/3", 0.7195]], "relaxed_in": "r²SCAN", "starting_structure": "a calculated one from the Materials Project"}, "values": {"energy_to_exchange_two_nearby_atoms_eV": 2.75}, "ground_state": {"method": "r²SCAN", "program": "dft", "energy_above_hull_meV_per_atom": 0, "magnetic_order": "none"}, "notes_on_the_results": {"notes": ["The pair is Mg–Sr (3.14 Å), whose exchange takes 2.75 eV.", "The mean distance to the atoms that were nearest to each site goes from 2.18 to 2.43 Å with Sr on Mg's site (4 N, which end at 2.35 to 2.57 Å) and from 2.74 to 2.83 Å with Mg on Sr's site (6 N, which end at 2.17 to 3.54 Å). Those atoms are each site's nearest before the swap, and needn't be so afterwards. The distances that shorten by 0.4 Å or more, to under 3.6 Å, are 3 Mg–Mg from 3.14 to 2.68 Å and 3 Mg–N from 2.74 to 2.18 Å. One Mg atom moves by 0.8 Å.", "The crystal's gap in r²SCAN is 2.42 eV, and the swap leaves 2.0 electrons in it, about 0.4 eV above the valence band.", "A learned potential (PET-OMat) gave DFT its first guess, and found no other low minimum by pushing the atoms around this pair, leaving aside any in which it goes back."]}, "run_times": {"this_property": ["The learned potential PET-OMat, relaxations of a supercell with an antisite pair (90 atoms, 1 defect position): 41 s on 16 vCPUs (AMD EPYC).", "r²SCAN relaxation in a fixed cell, 2 runs (90 atoms, 9 k-points, 5 steps): 35 to 37 s each on 16 vCPUs (AMD EPYC).", "r²SCAN single point, 3 runs (90 atoms): from 43 s (18 k-points) to 54 s (9 k-points, spin-polarised) on 16 vCPUs (AMD EPYC), summing to 2.4 min.", "r²SCAN single point, 2 runs (5 atoms): 6 s (162 k-points) and 7 s (324 k-points) on 4 vCPUs (Intel Xeon 6975P-C).", "Together these used 69 vCPU-minutes.", "Its runs, timed or not, include those on the perfect crystal."]}}